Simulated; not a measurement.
{"formula": "La4RuAg2", "space_group": "C2/m", "property": "electric field gradients and quadrupole couplings", "method": {"name": "r²SCAN", "program": "dft", "known_error": "In our tests on 74 crystals, 83 quadrupole couplings of various elements lay typically 10% from the measured ones, and within 25% four times in five, though small ones can be far off."}, "notes": ["The gradients are for atoms at rest. Vzz is the tensor's principal value of largest size. A coupling is the size of eQVzz/h, for the isotope's tabulated quadrupole moment Q (Stone, IAEA, INDC(NDS)-0833, 2021). A site's number counts its element's sites in the structure's order."], "caution": "Some of these results are doubtful; see the notes after them.", "structure": {"cell": {"a": 14.552, "b": 4.916, "c": 6.08, "beta": 105.56}, "sites": [["La", "4i", 0.1385, 0, 0.7791], ["La", "4i", 0.4152, 0, 0.7396], ["Ru", "2a", 0, 0, 0], ["Ag", "4i", 0.2276, 0, 0.3329]], "relaxed_in": "r²SCAN", "starting_structure": "a calculated one from the Alexandria database"}, "values": {"sites": {"La1": {"Vzz_1e21_V_per_m2": 4.54, "asymmetry": 0.1, "Vzz_axis": "at 73° to its shortest bond (to Ru)", "isotope": "139La", "quadrupole_coupling_size_MHz": 22.6, "highest_NQR_line_MHz": 4.84}, "La2": {"Vzz_1e21_V_per_m2": -12.4, "asymmetry": 0.99, "isotope": "139La", "quadrupole_coupling_size_MHz": 61.8, "highest_NQR_line_MHz": 11.8}, "Ru": {"Vzz_1e21_V_per_m2": 11.1, "asymmetry": 0.6, "isotope": "101Ru", "quadrupole_coupling_size_MHz": 123, "highest_NQR_line_MHz": 34.9}, "Ag": {"Vzz_1e21_V_per_m2": -3.44, "asymmetry": 0.66}}}, "ground_state": {"method": "r²SCAN", "program": "dft", "energy_above_hull_meV_per_atom": 60, "magnetic_order": "none"}, "notes_on_the_results": {"notes": ["At Ru and Ag, a coarser mesh of k-points may change the gradient by up to a quarter, or by 0.04 × 10²¹ V/m² where it is small.", "Where the asymmetry is near 1, Vzz's sign and axis say little."]}, "run_times": {"this_property": ["r²SCAN single point with electric field gradients, 2 runs (7 atoms): 14 s (1,024 k-points) and 48 s (2,304 k-points) on 16 vCPUs (AMD EPYC)."]}}